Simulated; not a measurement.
{"fragment": "NO", "formula": "NO", "covered_by": "Me-amd*, 4 in the cell, or 2.5 a nm²", "abbreviations": {"Me-amd": "N,N'-dimethylacetamidinate, C4H9N2"}, "face": "Ir(111)", "about": "Part of a network of reactions for the thermal atomic layer deposition of Ir on itself. The slab was cut from the crystal at rev-vdW-DF2's lattice (a = 3.859 Å), and is 11.1 Å thick, with its lowest 67% of atoms held. In rev-vdW-DF2's tests of this slab with Cl, CO and an adatom, a finer k-mesh than the energies' moved an energy of adsorption by up to 0.02 eV (1.0%), a wider cell (where the site was the same) by 0.05 eV (2.3%), and more held layers by 0.06 eV (2.9%), where the percentages are of those energies' mean size.", "method": "Plane-wave PAW DFT in our DFT code. rev-vdW-DF2 made the structures and vibrations, from starts that learned potentials proposed, and r²SCAN+rVV10, optB88-vdW and RPBE are single points on those structures. optB88-vdW is close kin to rev-vdW-DF2, so their agreement shows little. RPBE has no dispersion, so it binds large fragments too weakly, to the slab and to each other. A star marks what is adsorbed. Energies are electronic, with no zero-point energy unless they say so. PET-MAD ran with D3 dispersion. The slab is Ir150, with its lowest 100 atoms held, in a cell of 1.61 nm² by 30 Å, with a dipole correction. Its k-mesh is 2×2 shifted for structures and 3×3 shifted for energies, which are extrapolated from a Gaussian smearing of 0.2 eV. Each energy had a search for lower electronic states. rev-vdW-DF2's also tested for a magnet, and the other methods have spin only where it found one. In a bond or a structure the slab's atoms are marked (s) and the layer's (l), and z is from the slab's highest atom under the layer alone. Atoms count as bonded within 1.22 times the sum of their covalent radii plus 0.1 Å, and hollows of different stacking aren't told apart. Wavenumbers are with the slab held still, so by the reduced mass the stretch of a bond to one of its atoms is too low, by up to about half where that atom is much the lighter. The layer is held still too, so the stretch of a heavy atom's bond to one of its light atoms can be several times too low. The layer's copies are spectators, and whatever the equation names is added to them. Every structure has that same count, which stay whole on the slab but are arranged anew, and its energy is taken against the layer alone, as its own search arranged it, which needn't be the lowest way. What is added can squeeze the spectators into the rest of a small cell, which can cost more than on a wide face at this coverage. Only a metal atom that is added, bare or in a complex, may bond to spectators, and not if one of its ligands is their like. Any other bond to one counts as another species, and so as another step. Whether such a layer would form, or last at a process's temperature, isn't tested here.", "the_layer_alone_in_rev-vdW-DF2": {"copies_by_their_bonds": {"N to 1 Ir (×2)": 4}}, "known_errors": ["Against 9 binding energies of H, O and small molecules on Ru, Rh and Ir, derived from measurements, the mean absolute error was 0.33 eV (29% of the mean size) in rev-vdW-DF2, 0.49 (43%) in r²SCAN+rVV10, 0.33 (29%) in optB88-vdW and 0.29 (25%) in RPBE. In rev-vdW-DF2, all of them were too strong. RPBE's error is mostly that of NH₃ and two alkanes, which it binds too weakly or not at all. In rev-vdW-DF2, 7 differences between them of over 0.2 eV (0.61 on average) were 25% off, and 100% had the right sign. So rev-vdW-DF2 missed our pass mark (0.2 eV and 25%, with differences under 50% off and 85% right in sign). Trends between faces are barely tested. No measured case had a halogen, a precursor or a large ligand, or was on Mo or a compound.", "That check is of clean faces. Among spectators only two values were checked, water's binding among O on Ru and CO's barrier to burning among O on Rh (with 0.44 of a layer, against the measured 0.5), and the mean absolute error was 0.18 eV (20% of the mean size) in rev-vdW-DF2, 0.33 (37%) in r²SCAN+rVV10, 0.18 (21%) in optB88-vdW and 0.27 (30%) in RPBE. These are too few for a pass.", "A lower arrangement may exist. A fragment that is no step's reactant has seldom had such a start.", "Of 161 random states and tops on covered faces, a search twice as long from another seed found one lower by over 0.1 eV for 29 (18%), by 1.12 eV at most, and only a higher one for 25. It found one for 1 of the 2 that had none.", "In 14 random cases with no spin in the narrower cells, VASP's r²SCAN+rVV10 gave the saddles' heights over their two ends within 0.008 eV of this program's on average (1.0% of their mean size), and 0.04 eV at worst."], "search": "The learned potential PET-MAD relaxed 73 starts, and then 32 changes to the lowest. Another learned potential relaxed the lowest again. DFT relaxed 4 of the proposed structures.", "reaction": "NO(g) → NO*", "its_energy_eV": {"covered": {"rev-vdW-DF2": -2.49, "r²SCAN+rVV10": -2.52, "optB88-vdW": -2.43, "RPBE": -1.8, "range": "0.72 eV, 31% of their mean size (0.09 eV without RPBE)", "signs": "agree"}, "clean": {"rev-vdW-DF2": -2.24, "r²SCAN+rVV10": -2.26, "optB88-vdW": -2.15, "RPBE": -1.55}}, "rise_from_the_clean_face_eV": {"rev-vdW-DF2": -0.26, "r²SCAN+rVV10": -0.26, "optB88-vdW": -0.28, "RPBE": -0.25, "range": "0.03 eV, 11% of their mean size (0.02 eV without RPBE)", "signs": "agree"}, "in_rev-vdW-DF2": {"bonded": "N to 3 Ir", "bonded_on_the_clean_face": "N to 3 Ir", "bonds_to_the_slab_Å": {"N1–Ir(s)": [2.06, 2.08, 2.08]}, "own_bonds_Å": {"N1–O2": 1.24}, "bader_charge_e": -0.68, "bader_charges_e": {"N1": -0.19, "O2": -0.49}, "work_function_eV": {"the_layer_alone": 3.1, "with_it": 3.21}, "wavenumbers_cm-1": "172 175 348 417 433 1335", "to_the_nearest_spectators_Å": ["O2–H(l) 2.64", "O2–H(l) 2.68", "O2–H(l) 4.12"], "structure_Å": "N1 0.00 0.00 1.25; O2 -0.01 0.01 2.49; Ir(s) -1.41 -0.75 -0.07; Ir(s) 1.38 -0.79 -0.06; Ir(s) -0.05 1.60 -0.07; H(l) 2.55 -0.08 3.13; H(l) 1.36 -2.21 3.12; H(l) -2.30 3.42 2.25"}, "notes": ["Some of the clean face's values are from a cell of another width."], "run_times": ["a search for a fragment's layers with the learned potential PET-MAD (270 atoms): 10,262 s on 16 vCPUs (AMD EPYC).", "anneals by molecular dynamics, and relaxations with a learned potential, and not DFT (210 atoms): 48 s on one shared H100.", "relaxations with a learned potential, and not DFT, 2 runs (210 to 212 atoms): 1 to 2 s each on one shared H100.", "rev-vdW-DF2 relaxation of a slab in our DFT code, 8 runs (210 to 212 atoms): 426 to 869 s each on 16 vCPUs (AMD EPYC, Intel Xeon).", "rev-vdW-DF2 single point on a slab in our DFT code, with a search for lower electronic states, 2 runs (210 to 212 atoms): 949 to 1,086 s each on 32 vCPUs (AMD EPYC, Intel Xeon).", "a search for a fragment's poses with the learned potential PET-MAD (152 atoms): 280 s on 16 vCPUs (AMD EPYC).", "a search for a fragment's poses among spectators with the learned potential PET-MAD (212 atoms): 690 s on 16 vCPUs (AMD EPYC).", "r²SCAN+rVV10 single point on a slab in our DFT code, with a search for lower electronic states, 2 runs (210 to 212 atoms): 612 to 873 s each on 32 vCPUs (Intel Xeon).", "optB88-vdW single point on a slab in our DFT code, with a search for lower electronic states, 2 runs (210 to 212 atoms): 180 to 194 s each on 32 vCPUs (AMD EPYC, Intel Xeon).", "RPBE single point on a slab in our DFT code, with a search for lower electronic states, 2 runs (210 to 212 atoms): 134 to 217 s each on 32 vCPUs (AMD EPYC, Intel Xeon).", "rev-vdW-DF2 single point on a slab in our DFT code, with a search for lower electronic states (210 atoms): 254 s on 16 vCPUs (Intel Xeon).", "rev-vdW-DF2 force constants of an adsorbate by finite differences in our DFT code (212 atoms): 1,097 s on 16 vCPUs (Intel Xeon)."]}